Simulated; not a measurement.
{"formula": "HfPdAu2", "space_group": "Pmmn", "property": "electric field gradients and quadrupole couplings", "method": {"name": "r²SCAN", "program": "our DFT code", "known_error": "These runs use's own PAW data, which differ from the ground state's."}, "notes": ["The gradients are for atoms at rest. Vzz is the tensor's principal value of largest size. A coupling is the size of eQVzz/h, for the isotope's tabulated quadrupole moment Q (Stone, IAEA, INDC(NDS)-0833, 2021).", "Spin–orbit coupling is left out, which can move the gradients at and beside Hf and Au. In our tests it moved some heavy elements' by next to nothing, and Bi's in Bi₂Se₃ by over half."], "caution": "Some of these results are doubtful; see the notes after them.", "values": {"sites": {"Hf": {"Vzz_1e21_V_per_m2": 6.35, "asymmetry": 0.84, "isotope": "177Hf", "quadrupole_coupling_size_MHz": 517, "highest_NQR_line_MHz": 103}, "Pd": {"Vzz_1e21_V_per_m2": 7.3, "asymmetry": 0.99, "isotope": "105Pd", "quadrupole_coupling_size_MHz": 116, "highest_NQR_line_MHz": 30.9}, "Au": {"Vzz_1e21_V_per_m2": -5.18, "asymmetry": 0.87, "Vzz_axis": "along its bonds to Hf and Pd", "isotope": "197Au", "quadrupole_coupling_size_MHz": 68.5, "highest_NQR_line_MHz": 38.3}}}, "structure": {"origin_choice": 2, "cell": {"a": 4.803, "b": 5.705, "c": 5.027}, "sites": [["Hf", "2a", 0.25, 0.25, 0.1475], ["Pd", "2b", 0.25, 0.75, 0.1489], ["Au", "4e", 0.25, 0.5029, 0.6584]], "relaxed_in": "r²SCAN", "starting_structure": "a calculated one from the Open Quantum Materials Database"}, "ground_state": {"method": "r²SCAN", "program": "our DFT code", "energy_above_hull_meV_per_atom": 0, "magnetic_order": "none"}, "notes_on_the_results": {"notes": ["By Löwdin's projections in our DFT code, Au's d orbitals hold 9.59 electrons, and dxy + dx²−y² − (dxz + dyz)/2 − dz² is +0.03, with z along the axis of Vzz. These counts move charge from anions to cations, so they compare only between sites with like neighbours, and to about 0.03 electron. A positive imbalance makes Vzz more positive, but uneven p orbitals, which aren't counted, often outweigh it.", "The gradient at Pd is what is left of large parts that cancel. In our repeats of gradients over 0.3 × 10²¹ V/m² that passed our other checks, our DFT code's and VASP's sizes differed by over a quarter at 3 of 36 sites of Pd.", "The gradient at Au is less sure than the known error says. Those of linear gold(I) were 11 to 38% too small, and those of square-planar gold(III) up to 1.9 mm/s off, most of all where the measured one is near zero.", "At Hf and Pd, a coarser mesh of k-points may change the gradient by up to a quarter, or by 0.04 × 10²¹ V/m² where it is small.", "Where the asymmetry is near 1, Vzz's sign and axis say little."]}, "run_times": {"this_property": ["Our DFT code, r²SCAN single point with electric field gradients (8 atoms, 2,860 k-points): 1.9 min on 4 vCPUs (Intel Xeon).", "Our DFT code, r²SCAN single point with electric field gradients on a coarser k-mesh as a check (8 atoms, 1,296 k-points): 2.6 min on 4 vCPUs (Intel Xeon).", "Our DFT code, r²SCAN single point (8 atoms, 600 k-points): 48 s on 4 vCPUs (AMD EPYC).", "Together these used 21 vCPU-minutes."]}}